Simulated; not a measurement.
{"formula": "Gd3ScO", "space_group": "Pm-3m", "property": "surface energy and work function", "of": {"face": "(1 0 0)", "terminations": ["Gd2O, with GdSc at 2.48 Å beneath it as cut", "GdSc, with Gd2O at 2.48 Å beneath it as cut"]}, "method": {"name": "r²SCAN on a slab", "program": "dft", "known_error": "In our r²SCAN tests on four faces of Fe and Ni, work functions were 0.25 to 1.0 eV too low, and Fe's mean surface energy matched measurement; other magnets' are untested."}, "notes": ["The slab was started in the crystal's magnetic order, and no other was tried at the face.", "The surface stress is rough: in our test on one face of a metal, it went from 0.8 to 1.9 N/m with the mesh and the thickness.", "The moments are sizes, for each element's outermost atoms, however deep those lie. Each is within a sphere whose radius is about 0.4 of its atom's shortest bond, so a change in that bond at the face changes the value by that alone.", "The cut breaks 16.6 Gd–Gd (3.44 to 3.53 Å), 16.6 Gd–Sc (3.44 to 3.53 Å) and 4.2 Gd–O (2.48 Å) bonds per nm², for the two new faces together.", "The slab's two sides differ, so its energy and stress are their means, and any pair of numbers is in the order of the terminations.", "The slab is bare and stoichiometric. A learned potential (PET-OMat, with Tb for Gd) chose its cut and starting positions, from which r²SCAN relaxed it, with its middle held. A reconstruction may have been missed, and no other thickness was tried.", "The remaining notes are on the crystal's structure and ground state.", "r²SCAN can give a metal moments that are too large, or that the real one lacks, and can choose the wrong order."], "caution": "The crystal's structure or ground state is in some doubt; see the notes after the results.", "structure": {"cell": {"a": 4.921}, "sites": [["Gd", "3c", 0, 0.5, 0.5], ["Sc", "1a", 0, 0, 0], ["O", "1b", 0.5, 0.5, 0.5]], "relaxed_in": "r²SCAN", "starting_structure": "a calculated one from the Alexandria database", "slab": {"atoms": 20, "thickness_A": 19.8, "surface_cell": {"a": 4.91, "b": 4.91, "gamma": 90.0}}}, "values": {"mean_surface_energy_J_per_m2": 0.97, "work_function_eV": [2.71, 3.01], "mean_tensile_surface_stress_averaged_over_directions_N_per_m": 1.2, "outer_atoms_move_out_from_slab_middle_A": [{"Gd": -0.01, "O": 0.03}, {"Gd": -0.12, "Sc": -0.1}], "moment_within_spheres_of_topmost_atoms_μB": [{"Gd": 7.01, "Sc": 0.48}, {"Gd": 7.07, "Sc": 0.5}], "their_moment_within_spheres_in_the_crystal_μB": [{"Gd": 7.07, "Sc": 0.58}, {"Gd": 7.12, "Sc": 0.58}]}, "ground_state": {"method": "r²SCAN", "program": "dft", "energy_above_hull_meV_per_atom": 116, "magnetic_order": "antiferromagnetic"}, "notes_on_the_results": {"notes": ["The remaining notes are on the crystal's structure and ground state.", "In its magnetic order, a distortion strains the crystal by up to 0.6% and shifts atoms by up to 0.06 Å, which is averaged out in the structure that is given."]}, "run_times": {"this_property": ["The learned potential PET-OMat, first guess at the structure, which DFT may not use (10 atoms): 6 s on 4 vCPUs (AMD EPYC).", "The learned potential PET-OMat, screening and relaxations of candidate slabs, 3 runs (at most 96 atoms): from 60 s (1 face) to 3.4 min (7 faces) on 16 vCPUs, summing to 5.8 min.", "r²SCAN relaxation in a fixed cell, 6 runs (spin-polarised, cell with vacuum): from 3.0 min (30 atoms, 24 k-points, 4 steps) to 14 min (40 atoms, 18 k-points, 7 steps) on 16 vCPUs (AMD EPYC), summing to 43 min.", "r²SCAN single point, 9 runs (spin-polarised): from 44 s (10 atoms, 1,008 k-points) to 9.4 min (40 atoms, 40 k-points, cell with vacuum) on 16 vCPUs (AMD EPYC), summing to 49 min.", "Together these used 26 vCPU-hours.", "These runs were for 6 cuts of its faces together."]}}